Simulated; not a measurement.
{"subject": "Segregation of Zr to the coincidence interface of Al(111) with Ti-terminated TiN(111)", "series": ["Guests at the coincidence interface of Al(111) with Ti-terminated TiN(111), in which the guest changes", "Zr at the interfaces of Al (fcc), in which the other material or the faces that meet changes"], "method": "Plane-wave PAW r²SCAN, at a cutoff of 510 eV, with no spin–orbit coupling, zero-point energy or entropy. The periodic cell has 161 sites and one guest for every 0.90 nm² of the interface, 10.2 Å from its images. Its size is fixed, and its second interface, whose atoms are held, is 13.9 Å away across the Al. The learned potential PET-MAD proposed forms at the interface from 24 starts. r²SCAN relaxed 7 of those forms, mostly the likeliest to be lowest. The perfect crystal, in a cell of 256 sites, was searched likewise. The starts had the guest both on sites and in holes, and an atom that it replaces goes to the perfect crystal. A guest beside a vacancy wasn't tried, and a large one may lie lower there. Nor was it tried on the sites of the TiN or inside that, where it may lie lower. Relaxations ran to 0.015 eV/Å, looser than the program's default, on 4 k-points with a Gaussian smearing of 0.25 eV. Each energy is a single point on 28 k-points, at a smearing of 0.15 eV, with a search for lower electronic states, extrapolated to no smearing. In those the program solves a few k-points and interpolates to the rest, which isn't its default, and the search's trials take a coarser mesh. The other cells' meshes are about as dense. The other methods are such single points on r²SCAN's lowest structures, scaled to their own volume of Al: PBEsol (480 eV, lengths × 1.0048) and RPBE (480 eV, lengths × 1.0177). Neighbours are an element's atoms up to 1.25 times as far as its nearest. A Bader charge is left out where the program warned that the basins are ill-defined. A segregation energy is a form's energy less that of the guest's lowest form in the perfect crystal, so a negative one means that the interface binds it. Whether the guest would dissolve or precipitate isn't tested.", "known_errors": "In our tests on 6 cases at interfaces, twice the area moved the lowest segregation energy by 0.04 eV on average (8% of the mean size, and at most 0.11 eV), and the change in the work of separation by 0.07 eV on average (8% of the mean size, and at most 0.18 eV). Harder searches on other potentials found a form over 0.05 eV lower, in the bulk or at the interface, in none of 20 random cases, and on the faces in 4 of 20. None of those tests had a compound wire or SiO2. ", "lab_check": "Too few measurements could be compared to pass or fail our segregation energies at interfaces. Against the only one, a loosely measured enthalpy at Al's interface with Al₂O₃, r²SCAN bound the guest too weakly, by 57% of the measured size.", "clean_interface": {"method": "r²SCAN", "surface_cells_of_wire_and_partner": [13, 12], "angle_between_their_shortest_lattice_vectors_deg": 16.1, "wire_strain_percent": 0, "partner_principal_strains_percent": [-1.7, -1.7], "wire_thickness_A": 13.9, "partner_thickness_A": 9.6, "wire_atoms_in_a_full_layer": 13, "wire_atoms_added_at_the_interface": -1, "wires_outer_layers": [{"atoms": 12, "spacing_from_the_partners_first_layer_A": 2.22}], "pairs_across_the_interface": {"Al-N": {"shortest_A": 3.73}, "Al-Ti": {"shortest_A": 2.75, "within_3.37_A": {"pairs_per_nm2": 40.1, "mean_A": 2.79}}}, "parted_face": "The faces keep the interface's own arrangement or number of atoms, so they aren't both perfect.", "work_of_adhesion_against_a_perfect_face_J_m2": 3.71, "work_of_parting_one_layer_within_the_wire_J_m2": 1.79, "found_by": "learned potentials' searches over translations and the number of the wire's atoms, with the lowest forms relaxed in r²SCAN. The orientation and termination were chosen, and the interface was kept sharp."}, "doubts": ["Some of these results are doubtful; see the notes after them."], "in_the_perfect_crystal": [{"form": "in place of Al", "r²SCAN": {"site_without_the_guest": {"neighbours": "12 Al at a mean 2.82 Å", "Voronoi_volume_A3": 15.9}, "guest_to_neighbours_A": {"Al": [2.86, 2.86, 2.86, 2.86, 2.86, 2.86, 2.86, 2.86, 2.86, 2.86, 2.87, 2.87]}, "guest_Voronoi_volume_A3": 16.6, "largest_move_of_the_host_A": 0.04, "guest_Bader_charge_e": 0.77, "guest_Hirshfeld_moment_muB": 0.0}, "PBEsol": {"guest_Hirshfeld_moment_muB": 0.0}, "RPBE": {"guest_Hirshfeld_moment_muB": 0.0}}], "at_the_interface": [{"form": "in place of Al, 3.5 Å from the plane", "such_places_per_nm2": 3.34, "r²SCAN": {"site_without_the_guest": {"neighbours": "12 Al at a mean 2.86 Å", "Voronoi_volume_A3": 16.5}, "guest_to_neighbours_A": {"Al": [2.81, 2.84, 2.85, 2.87, 2.87, 2.88, 2.88, 2.89, 2.9, 2.92, 2.94, 2.98]}, "guest_Voronoi_volume_A3": 17.0, "largest_move_of_the_host_A": 0.21, "guest_Bader_charge_e": 0.78, "guest_Hirshfeld_moment_muB": 0.0, "segregation_energy_eV": -0.4}, "PBEsol": {"guest_Hirshfeld_moment_muB": 0.0}, "RPBE": {"guest_Hirshfeld_moment_muB": 0.0}}, {"form": "in place of Al, 3.5 Å from the plane", "such_places_per_nm2": 3.34, "r²SCAN": {"site_without_the_guest": {"neighbours": "11 Al at a mean 2.82 Å", "Voronoi_volume_A3": 16.5}, "guest_to_neighbours_A": {"Al": [2.82, 2.82, 2.85, 2.86, 2.87, 2.87, 2.87, 2.91, 2.92, 2.94, 2.94, 3.26, 3.43]}, "guest_Voronoi_volume_A3": 17.2, "largest_move_of_the_host_A": 0.21, "guest_Bader_charge_e": 0.79, "guest_Hirshfeld_moment_muB": 0.0, "segregation_energy_eV": -0.23}}, {"form": "in place of Al, 3.5 Å from the plane (the tightest site)", "such_places_per_nm2": 1.11, "r²SCAN": {"site_without_the_guest": {"neighbours": "12 Al at a mean 2.85 Å", "Voronoi_volume_A3": 16.3}, "guest_to_neighbours_A": {"Al": [2.85, 2.85, 2.86, 2.87, 2.87, 2.87, 2.88, 2.88, 2.88, 2.94, 2.94, 2.94]}, "guest_Voronoi_volume_A3": 17.0, "largest_move_of_the_host_A": 0.08, "guest_Bader_charge_e": 0.79, "guest_Hirshfeld_moment_muB": 0.0, "segregation_energy_eV": -0.12}}, {"form": "in place of Al, 3.5 Å from the plane", "such_places_per_nm2": 3.34, "r²SCAN": {"site_without_the_guest": {"neighbours": "11 Al at a mean 2.83 Å", "Voronoi_volume_A3": 16.5}, "guest_to_neighbours_A": {"Al": [2.76, 2.81, 2.84, 2.86, 2.89, 2.91, 2.91, 2.92, 2.92, 2.94, 2.97, 3.26, 3.42]}, "guest_Voronoi_volume_A3": 17.3, "largest_move_of_the_host_A": 0.28, "guest_Bader_charge_e": 0.78, "guest_Hirshfeld_moment_muB": 0.0, "segregation_energy_eV": -0.08}}, {"form": "in place of Al, 3.6 Å from the plane", "such_places_per_nm2": 3.34, "r²SCAN": {"site_without_the_guest": {"neighbours": "10 Al at a mean 2.79 Å", "Voronoi_volume_A3": 16.5}, "guest_off_that_site_A": 0.48, "guest_to_neighbours_A": {"Al": [2.75, 2.79, 2.8, 2.83, 2.86, 2.9, 2.9, 2.94, 2.96, 2.97, 3.06, 3.16]}, "guest_Voronoi_volume_A3": 17.3, "largest_move_of_the_host_A": 0.43, "guest_Hirshfeld_moment_muB": 0.0, "segregation_energy_eV": 0.14}}, {"form": "in place of Al, 1.1 Å from the plane", "such_places_per_nm2": 3.34, "r²SCAN": {"site_without_the_guest": {"neighbours": "9 Al at a mean 2.92 Å and 3 Ti at a mean 2.81 Å", "Voronoi_volume_A3": 17.0}, "guest_to_neighbours_A": {"Al": [2.76, 2.83, 2.93, 2.94, 2.96, 2.97, 2.97, 2.97, 3.1], "Ti": [2.96, 3.01, 3.02]}, "guest_Voronoi_volume_A3": 18.0, "largest_move_of_the_host_A": 0.21, "guest_Hirshfeld_moment_muB": 0.0, "segregation_energy_eV": 0.47}}, {"form": "in place of Al, 1.1 Å from the plane (the roomiest site)", "such_places_per_nm2": 3.34, "r²SCAN": {"site_without_the_guest": {"neighbours": "7 Al at a mean 2.89 Å and 3 Ti at a mean 2.78 Å", "Voronoi_volume_A3": 17.5}, "guest_off_that_site_A": 0.34, "guest_to_neighbours_A": {"Al": [2.69, 2.88, 2.97, 2.97, 3.03, 3.03, 3.08, 3.08, 3.2, 3.3], "Ti": [2.97, 3.06, 3.12]}, "guest_Voronoi_volume_A3": 18.9, "largest_move_of_the_host_A": 0.37, "guest_Hirshfeld_moment_muB": 0.0, "segregation_energy_eV": 0.64}}], "lowest_form": {"segregation_energy_eV": {"r²SCAN": -0.4, "PBEsol": -0.37, "RPBE": -0.34}, "agreement": "The methods agree on the sign. In r²SCAN, PBEsol and RPBE the interface binds the guest. They span 0.06 eV, or 15% of the largest."}, "cohesion": {"method": "The cell is parted between its two materials by 13 Å of vacuum, with a dipole correction, and relaxed. The change in the work of separation is the guest's energy on the faces less that in its lowest form at the interface (Rice and Wang's measure), so a positive one strengthens it and a negative one embrittles it. This is ideal brittle parting, with no plasticity, and it matters only as far as the guest gathers there. r²SCAN relaxed 6 of the potential's forms on the faces. The two materials stay joined at the cell's second interface.", "lab_check": "This sort missed its lab check, of the sign of a guest's effect on adhesion. With the guest in the lowest form that counted on either face, r²SCAN (in some cases r²SCAN+rVV10) had the right sign in 12 of 13 cases where it lowers a measured adhesion, and in 6 of 11 where it raises one (3 of 11 before we found values on oxides' faces unsound, and stopped counting them). With the guest kept on the wire's face those were 9 of 13 and 9 of 11. Most of the measurements are loose, and a bare face can be far more reactive than a real one.", "doubts": ["Some of these results are doubtful; see the notes after them."], "with_the_guest_on_the_face_of_the_wire": {"form": "added, in the outermost plane of the face of Al", "r²SCAN": {"guest_to_neighbours_A": {"Al": [2.86, 2.86, 2.87, 2.87, 2.87, 2.87, 2.88, 2.88, 2.88]}, "largest_move_of_the_host_A": 0.11, "guest_Bader_charge_e": 0.87, "guest_Hirshfeld_moment_muB": 0.0, "change_in_work_function_eV": -0.11, "segregation_energy_eV": -0.57}, "PBEsol": {"guest_Hirshfeld_moment_muB": 0.0}, "RPBE": {"guest_Hirshfeld_moment_muB": 0.0}, "change_in_work_of_separation_eV_per_guest": {"r²SCAN": -0.17, "PBEsol": 0.01, "RPBE": 0.01}, "at_this_coverage": {"r²SCAN": {"J_m2": -0.03, "percent_of_the_clean_work": -0.7}}, "agreement": "In r²SCAN it lowers the work of separation of the interface. In PBEsol and RPBE the value is within 0.05 eV of zero. They span 0.18 eV, or 106% of the largest."}, "with_the_guest_on_the_face_of_the_other_material": {"form": "added, 2.2 Å beyond the outermost plane of the face of TiN", "r²SCAN": {"guest_to_neighbours_A": {"Ti": [2.76, 2.76, 2.76], "N": [3.75, 3.75, 3.76]}, "largest_move_of_the_host_A": 0.06, "guest_Bader_charge_e": -0.1, "guest_Hirshfeld_moment_muB": 1.57, "change_in_work_function_eV": -1.02, "segregation_energy_eV": 1.67}, "PBEsol": {"guest_Hirshfeld_moment_muB": 1.21}, "RPBE": {"guest_Hirshfeld_moment_muB": 1.4}, "change_in_work_of_separation_eV_per_guest": {"r²SCAN": 2.07, "PBEsol": 2.52, "RPBE": 2.21}, "at_this_coverage": {"r²SCAN": {"J_m2": 0.37, "percent_of_the_clean_work": 9.0}}, "agreement": "The methods agree on the sign. In r²SCAN, PBEsol and RPBE it raises the work of this parting, which isn't the easiest. They span 0.45 eV, or 18% of the largest."}, "notes_on_the_results": {"doubts": ["Relaxed again without the guest, the host of the form on the Al ends in another form, 1.64 eV below the clean parted cell in r²SCAN. The guest's energies there count from that host. If it takes that form only once the guest has gone, they're too high by as much.", "In r²SCAN, PBEsol and RPBE, on the faces, the cell without the guest is magnetic, and the guest can change its moments.", "The clean Al parts more easily within itself, so this isn't where the joint would break, and its own atoms may also gain by staying on the other face.", "So its faces are metastable, and the value of a guest that disturbs them is unsure by up to about 1.6 eV."]}}, "structure": {"about": "The lowest form at the interface, relaxed in r²SCAN, in Å, from the guest outwards. The interface is normal to z.", "cell": [[9.887, 2.446, 0.0], [-7.062, 7.339, 0.0], [0.0, 0.0, 23.501]], "atoms": "Zr 0.00 0.00 0.00; Al -1.39 2.44 -0.07; Al 1.15 -1.06 2.37; Al -1.38 0.74 -2.38; Al 1.47 0.75 -2.35; Al 1.51 2.44 -0.01; Al -2.87 -0.08 -0.08; Al -1.42 -2.50 -0.15; Al 2.89 -0.12 -0.01; Al 1.45 -2.51 -0.02; Al 0.06 -1.70 -2.37; Al -1.73 -0.25 2.37; Al 0.29 1.82 2.34; Al 0.06 3.17 -2.38; Al -1.00 -3.12 2.39; Al -2.80 -1.71 -2.43; Al 2.87 -1.73 -2.39; Al 3.23 1.12 2.37; Al -2.55 2.70 2.37; Ti -0.10 0.21 4.59; Al -4.23 2.38 -0.02; Al -2.78 3.16 -2.41; Al -4.20 0.72 -2.39; Al 1.77 -3.90 2.37; Al 3.91 -1.75 2.38; Al 2.88 3.19 -2.36; Al 0.07 1.52 -4.67; Al 4.25 0.72 -2.40; Al -1.34 -0.92 -4.67; Al -1.34 -4.14 -2.43; Al 1.48 -0.92 -4.68; Al 4.30 -2.56 -0.12; Al 1.47 -4.16 -2.37; Al -3.81 -2.20 2.40; Al -4.53 0.64 2.36; Ti 0.60 -2.64 4.59; Ti 2.72 -0.58 4.58; Ti -2.22 -1.83 4.59; Ti 2.00 2.25 4.58; Ti -2.93 1.03 4.58; Ti -0.82 3.06 4.58; Al -5.62 -0.08 -0.05; Al 5.65 -0.10 -0.18; Al -2.75 1.51 -4.72; Al 2.88 1.51 -4.70; Al 0.09 -3.36 -4.70; N -0.58 -1.42 5.76; N 1.54 0.63 5.76; N -1.29 1.44 5.75; Al -1.33 3.95 -4.70; Al 1.50 3.96 -4.68; Al -4.19 -0.93 -4.71; Al -2.76 -3.36 -4.69; Al 4.28 -0.94 -4.70; Al 5.69 -1.73 -2.45; Al 2.89 -3.38 -4.72; N 2.25 -2.22 5.75; Ti 3.42 -3.44 4.60; N -3.40 -0.60 5.75; Ti -1.53 -4.68 4.60; N 0.82 3.48 5.75; Ti -5.05 -1.00 4.60; Al 0.08 -0.12 -6.98; Ti 1.07 -1.01 6.97; N 0.12 -4.27 5.75; Ti -1.76 -0.19 6.96; Ti 0.36 1.85 6.97; N 4.37 -0.18 5.75; N -2.70 -3.45 5.75; Ti 5.54 -1.41 4.59; N -4.11 2.26 5.74; Al -7.01 2.44 -0.06; Al -5.58 1.51 -4.70; Al -1.28 2.31 -7.01; Al -2.75 -0.15 -6.99; Al -1.34 -2.54 -6.94; Al 1.53 2.30 -6.99; Al 7.13 -2.48 -0.20; Al 2.89 -0.16 -7.00; Al 6.67 -2.66 2.39; Ti -5.76 1.84 4.59; Al 1.48 -2.56 -7.02; Ti -1.05 -3.05 6.97; Ti 3.19 1.04 6.97; Ti -2.47 2.67 6.96; Al -7.46 1.41 2.38; Ti 1.77 -3.86 6.96; Ti 3.89 -1.81 6.96; N -0.11 0.22 8.23; N 5.07 -3.04 5.75; Ti -3.87 -2.23 6.97; Ti -4.58 0.63 6.96; Al -4.14 2.30 -7.00; N -6.24 0.22 5.75; Al 4.33 -2.60 -7.00; N 0.59 -2.64 8.23; N 2.71 -0.59 8.23; N -2.23 -1.82 8.23; N 2.00 2.26 8.23; N -2.93 1.03 8.22; N -0.83 3.07 8.23; Al -5.57 -0.17 -7.00; Al 5.70 -0.18 -6.94; Al -0.15 -1.56 -9.34; Al -1.38 0.79 -9.34; Al 1.53 0.63 -9.37; N 3.42 -3.45 8.22; N -1.53 -4.68 8.23; Ti -0.58 -1.42 9.50; Ti 1.53 0.63 9.50; Ti -1.29 1.44 9.50; N -5.05 -1.00 8.23; Al -3.00 -1.83 -9.19; Al 0.47 3.18 -9.34; Al 2.85 -1.97 -9.34; Ti 2.24 -2.22 9.50; N 5.54 -1.40 8.23; Ti 6.71 -2.63 6.96; Al -1.16 -4.00 -9.19; Ti -3.40 -0.60 9.50; Al -6.96 2.32 -6.98; Ti 0.81 3.48 9.50; Al -2.68 3.03 -9.32; N -5.77 1.85 8.22; Al -4.17 0.63 -9.32; Al 4.27 0.27 -9.34; Ti -7.41 1.44 6.96; Al 3.12 3.07 -9.34; Al 7.21 -2.60 -6.94; Ti 0.11 -4.27 9.50; Ti 4.36 -0.17 9.50; Ti -2.71 -3.45 9.50; Ti -4.12 2.26 9.48; N 1.07 -1.02 10.71; N -1.75 -0.18 10.71; N 0.33 1.86 10.71; Al 5.93 -2.06 -9.19; Ti 5.06 -3.03 9.50; N -1.05 -3.08 10.73; N 3.19 1.06 10.71; Al -5.50 3.12 -9.32; N -2.49 2.68 10.68; Ti -6.24 0.22 9.50; N 1.76 -3.88 10.68; N 3.87 -1.80 10.71; N -3.86 -2.19 10.73; Ti -0.08 0.21 -11.62; N -4.57 0.64 10.68; Ti 0.62 -2.69 -11.61; Ti 2.71 -0.56 -11.62; Ti -2.15 -1.81 -11.65; Ti 1.97 2.24 -11.62; Ti -0.89 3.08 -11.61; Ti -2.91 1.07 -11.64; Ti 3.36 -3.43 -11.64; Ti -5.03 -0.95 -11.61; N 6.67 -2.62 10.73; Ti 5.48 -1.33 -11.65; N -7.42 1.43 10.71; Ti -5.75 1.80 -11.64; Ti 8.32 -2.30 -11.65"}, "notes_on_the_results": {"doubts": ["In our tests transition metals in aluminium still felt their images in cells of this size, so the values may be off by about 0.1 eV, which can be all of a weak binding."]}, "run_times": ["relaxations with the learned potential PET-MAD, which propose the guest's sites, 3 runs (161 to 256 atoms): 401 to 585 s each on 16 vCPUs (AMD EPYC, Intel Xeon).", "r²SCAN relaxation, 13 runs (161 to 257 atoms): 103 to 837 s each on 8 vCPUs (AMD EPYC, AMD EPYC 9755, Intel Xeon).", "r²SCAN single point, with a search for lower electronic states, in the DFT code (256 atoms): 291 s on 32 vCPUs (Intel Xeon).", "r²SCAN single point, with a search for lower electronic states, in the DFT code, 5 runs (161 to 256 atoms): 32 to 197 s each on one H100.", "PBEsol stresses of the perfect crystal, for its lattice, in the DFT code (1 atoms): 4 s on 16 vCPUs (AMD EPYC).", "PBEsol single point, with a search for lower electronic states, in the DFT code, 7 runs (161 to 256 atoms): 18 to 75 s each on one H100.", "RPBE stresses of the perfect crystal, for its lattice, in the DFT code (1 atoms): 4 s on 16 vCPUs (AMD EPYC).", "RPBE single point, with a search for lower electronic states, in the DFT code, 7 runs (161 to 256 atoms): 18 to 99 s each on one H100.", "r²SCAN single point, with a search for lower electronic states, in the DFT code, 2 runs (161 atoms): 36 to 109 s each on one H200.", "r²SCAN single point, with a search for lower electronic states, in the DFT code, 7 runs (161 atoms): 503 to 1,458 s each on 16 vCPUs (AMD EPYC, Intel Xeon).", "PBEsol single point, with a search for lower electronic states, in the DFT code (161 atoms): 537 s on 16 vCPUs (Intel Xeon).", "RPBE single point, with a search for lower electronic states, in the DFT code (161 atoms): 276 s on 16 vCPUs (Intel Xeon).", "r²SCAN relaxation, in which at least one calculation stopped for want of memory: 230 s on 8 vCPUs (AMD EPYC).", "r²SCAN relaxation (161 atoms): 27 s on one H200.", "r²SCAN relaxation, 12 runs (161 to 162 atoms): 17 to 37 s each on one H100."]}